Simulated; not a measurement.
{"formula": "ThRh2Ge2", "space_group": "I4/mmm", "property": "dilute substitutional solute", "of": {"solute": "Hf"}, "method": {"name": "r²SCAN supercell, relaxed in a fixed cell and corrected for its strain", "program": "dft", "known_error": "In pure non-magnetic metals, plain r²SCAN missed 22 measured heats of solution by 0.13 eV on average and up to 0.5, 32 changes of volume by 0.6 Å³ and up to 3.8, with transition metals' the worst, and 18 bindings with a vacancy by 0.07 eV and up to 0.2, and all three heats at saturation were 0.3 to 0.7 eV too high; no compound was checked."}, "notes": ["One atom of Hf took the place of one of Th or Rh or Ge in a supercell of 50 atoms that repeats every 9.3 Å, and the atoms were relaxed in the fixed cell. Each of three unlike sites was calculated.", "The values leave out spin–orbit coupling.", "The remaining notes are on the crystal's structure and ground state.", "A real form can lie above another if it is made at high pressure or temperature. DFT can also misrank two forms, as r²SCAN puts rutile above anatase, and hcp Co above bcc."], "values": {"replaces": "Th", "heat_of_solution_from_its_element_eV": -0.49, "chemical_potential_of_the_replaced_atom_for_that_heat_from_its_element_eV": -2.18, "heat_of_solution_at_saturation_eV": 1.15, "change_of_volume_Å3_per_solute_atom": -9.2}, "structure": {"cell": {"a": 4.176, "c": 10.388}, "sites": [["Th", "2a", 0, 0, 0], ["Rh", "4d", 0, 0.5, 0.25], ["Ge", "4e", 0, 0, 0.3777]], "relaxed_in": "r²SCAN", "starting_structure": "a calculated one from the Materials Project"}, "ground_state": {"method": "r²SCAN", "program": "dft", "energy_above_hull_meV_per_atom": 23, "magnetic_order": "none"}, "notes_on_the_results": {"notes": ["Its heat of solution on Th is −0.49 eV, counted from hcp Hf (space group P6_3/mmc), so dissolving it gives off heat. That is for the growth of the host that favours the solute most, with a chemical potential, counted from the element at 0 K, of −2.18 eV for Th, in equilibrium with solid ThRh₆Ge₄ (structure by analogy) and solid Th₂Rh₃Ge₅ (structure by analogy). The heat would be −0.22 eV on Rh and 0.51 eV on Ge, in the growth that favours each. So those differences needn't be site preferences. The Hf prefers the site of Th to that of Rh by 0.36 eV where the host is grown poorest in Th, the site of Rh to that of Th by 0.13 eV where it is poorest in Rh, and the site of Th to that of Rh by 0.17 eV where it is poorest in Ge. At saturation the heat on Th is 1.15 eV, with chemical potentials, counted from the elements at 0 K, of −1.64 eV for Hf and −2.18 eV for Th, in equilibrium with solid ThRh₆Ge₄ (structure by analogy), solid Th₂Rh₃Ge₅ (structure by analogy) and solid Hf₄Rh₇Ge₆ (structure by analogy). That heat depends on how stable solid ThRh₆Ge₄, solid Th₂Rh₃Ge₅ and solid Hf₄Rh₇Ge₆ really are, for which only a predicted structure was used. The higher the heat at saturation, the less dissolves.", "With the Hf on Th, relaxing moves the nearest atoms: 8 Ge by 0.05 Å inwards; 8 Rh by 0.03 Å inwards. The Hf stays on the site, and as nearest neighbours has 8 Ge at 3.17 Å and 8 Rh at 3.30 Å. By the cell's stress and the host's bulk modulus, each atom of Hf would shrink the crystal by 9.2 Å³, or 51% of a mean atom's volume. For the fixed cell's strain, 0.03 eV has been taken off its energy there. This state has no moments, and no run started with one on the solute.", "On Rh the Hf would change the volume by +9.8 Å³, and has 4 Ge at 2.62 Å and 4 Rh at 2.88 to 2.91 Å. On Ge it would change the volume by +10.0 Å³, and has 4 Rh at 2.50 Å and 1 Ge at 2.68 Å.", "No site between the atoms was calculated. Each cell was relaxed again after the Hf had been pushed 0.3 Å off its place, so that no symmetry could hold it. That gained no more than 0.02 eV. A lower form may still have been missed. Zero-point motion and the entropy of vibrations are left out.", "The remaining notes are on the crystal's structure and ground state.", "The crystal lies 23 meV per atom above another structure of this formula, one built by analogy in space group P4/nmm."]}, "run_times": {"this_property": ["Choice of a supercell: 2 s on 16 vCPUs (Intel Xeon).", "r²SCAN single point, 9 runs: from 35 s (5 atoms, 1,750 k-points) to 10 min (50 atoms, 175 k-points) on 16 vCPUs (Intel Xeon), summing to 26 min.", "r²SCAN relaxation in a fixed cell, 9 runs (50 atoms, 18 k-points): from 33 s (4 steps) to 2.6 min (6 steps) on 16 vCPUs, summing to 14 min.", "Together these used 10 vCPU-hours.", "Its runs, timed or not, include those on the perfect crystal, but not any shared ones behind its elements' energies and its competing phases."]}}